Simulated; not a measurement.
{"formula": "La6Ag3Al", "space_group": "P2_1/m", "property": "relaxed structure and formation energy", "method": {"name": "r²SCAN", "program": "dft", "known_error": "On alloys and other crystals with few anions or none in our tests, it missed measured formation enthalpies by 0.05 eV per atom and volumes by 1.5% on average. Its competing phases and elements may have used any of our builds. Put on one zero, their energies agreed within 0.13 meV per atom in nine of ten, but about one magnetic run in fifty ended in another state."}, "notes": ["The hull is built from a list of measured and predicted phases of these elements, in the same method. Most of those were relaxed by a learned potential and then loosely by DFT, which in a few left the potential's cell as it was.", "In our tests the cohesive energies of 22 transition metals missed by 0.4 eV per atom on average, and a compound carries its elements' errors in proportion.", "The states at the Fermi level are averaged over about 0.1 eV.", "A label such as La1 counts that element's sites, in the structure's order.", "The formation energy is relative to double hcp La, fcc Ag and fcc Al.", "Our list of phases has no other structure of this formula, so none was compared."], "structure": {"cell": {"a": 9.649, "b": 5.257, "c": 11.964, "beta": 103.21}, "sites": [["La", "2e", 0.014, 0.25, 0.0991], ["La", "2e", 0.146, 0.25, 0.6966], ["La", "2e", 0.355, 0.25, 0.3508], ["La", "2e", 0.6098, 0.25, 0.1591], ["La", "2e", 0.627, 0.25, 0.8911], ["La", "2e", 0.7518, 0.25, 0.4973], ["Ag", "2e", 0.0323, 0.25, 0.3774], ["Ag", "2e", 0.2741, 0.25, 0.966], ["Ag", "2e", 0.8621, 0.25, 0.7634], ["Al", "2e", 0.4476, 0.25, 0.6307]], "relaxed_in": "r²SCAN", "before_relaxation": {"source": "a calculated one from the Alexandria database", "space_group": "P2_1/m", "cell": {"a": 9.674, "b": 5.28, "c": 11.903, "beta": 103.79}, "sites": [["La", "2e", 0.0069, 0.25, 0.0997], ["La", "2e", 0.1472, 0.25, 0.6903], ["La", "2e", 0.3514, 0.25, 0.3453], ["La", "2e", 0.6112, 0.25, 0.1611], ["La", "2e", 0.6251, 0.25, 0.8902], ["La", "2e", 0.7421, 0.25, 0.4961], ["Ag", "2e", 0.0318, 0.25, 0.3828], ["Ag", "2e", 0.27, 0.25, 0.9658], ["Ag", "2e", 0.8663, 0.25, 0.7666], ["Al", "2e", 0.4493, 0.25, 0.6277]]}}, "values": {"formation_energy_eV_per_atom": -0.223, "energy_above_hull_meV_per_atom": 42, "cohesive_energy_eV_per_atom": 3.8, "band_gap_eV": 0.0, "states_at_fermi_level_per_eV_per_atom": 0.93, "unenhanced_sommerfeld_coefficient_mJ_per_K2_per_mol_of_atoms": 2.19, "density_g_per_cm3": 6.66, "volume_Å3_per_atom": 29.54, "magnetic_order": "none", "dimensions_of_bonding": 3, "is_polar": false, "nearest_neighbours_Å": {"La–Ag": 3.01, "La–Al": 3.18, "La–La": 3.25}, "neighbours": {"La1": "7 Ag (4 at 3.18 to 3.29 and 3 at 3.78 to 3.95 Å) and 7 La at 3.51 to 4.12 Å", "La2": "5 Ag (4 at 3.02 to 3.18 and 1 at 3.72 Å), 1 Al at 3.18 Å and 5 La (2 at 3.69, 2 at 3.78 and 1 at 4.00 Å)", "La3": "3 Ag (1 at 3.20 and 2 at 3.44 Å), 3 Al (2 at 3.22 and 1 at 3.26 Å) and 7 La at 3.48 to 3.94 Å", "La4": "8 La at 3.25 to 4.12 Å, 3 Ag (2 at 3.34 and 1 at 3.52 Å) and 2 Al at 3.76 Å", "La5": "4 Ag (1 at 3.01, 2 at 3.16 and 1 at 3.71 Å), 1 Al at 3.20 Å and 6 La (3 at 3.25 to 3.44 and 3 at 3.94 to 3.99 Å)", "La6": "4 Ag (1 at 3.12, 1 at 3.34 and 2 at 3.47 Å), 3 Al (2 at 3.41 and 1 at 3.65 Å) and 7 La at 3.48 to 4.00 Å", "Ag1": "8 La at 3.15 to 3.72 Å and 2 Ag at 3.40 Å", "Ag2": "10 La at 3.16 to 3.78 Å", "Ag3": "8 La (7 at 3.01 to 3.44 and 1 at 3.95 Å), 2 Ag at 3.40 Å and 1 Al at 3.95 Å", "Al": "10 La at 3.18 to 3.76 Å"}, "lowest_mixture_of_other_formulas": [{"formula": "LaAg", "space_group": "Pnma", "share_of_atoms": 0.6, "formation_energy_eV_per_atom": -0.268, "structure_is_by_analogy": true}, {"formula": "La3Al", "space_group": "P6_3/mmc", "share_of_atoms": 0.4, "formation_energy_eV_per_atom": -0.259, "structure_is_from": "the Materials Project"}], "energy_above_that_mixture_meV_per_atom": 42}, "notes_on_the_results": {"notes": ["DFT reaches this structure both by itself and after a learned potential has taken the relaxation's first steps. No distortion of lower symmetry was looked for, except any that an order of spins or orbitals brings, so the crystal may be unstable against one.", "No lower state came from starting with parallel or opposed spins."]}, "run_times": {"relaxation_and_ground_state": ["The learned potential PET-MAD, first guess at the structure, which DFT may not use (20 atoms): 15 s on 4 vCPUs (AMD EPYC).", "r²SCAN single point, 2 runs (20 atoms, 18 k-points, spin-polarised): 70 to 80 s each on 4 vCPUs (Intel Xeon).", "r²SCAN single point, 23 runs (20 atoms): from 13 s (60 k-points, light settings) to 1.7 min (60 k-points, spin-polarised, light settings) on 16 vCPUs, summing to 17 min.", "r²SCAN relaxation, 2 runs (20 atoms): 37 s (30 k-points, 6 steps) and 61 s (72 k-points, 9 steps) on 16 vCPUs (Intel Xeon).", "r²SCAN single point with band energies (20 atoms, 80 k-points, bands at 141 k-points): 28 s on 16 vCPUs (AMD EPYC).", "Together these used 5.2 vCPU-hours."]}}